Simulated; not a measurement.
{"formula": "Sc5Mg4Rh", "space_group": "P4/mmm", "property": "a calculation that gave no result", "of": {"calculation": "magnetocrystalline anisotropy", "settings": {"functional": "r2SCAN", "self-consistent": false}}, "method": {"name": "magnetocrystalline anisotropy, for the crystal as relaxed in r²SCAN", "program": "dft"}, "caution": "The crystal's structure or ground state is in some doubt; see the notes after the results.", "structure": {"cell": {"a": 3.356, "c": 19.425}, "sites": [["Sc", "1a", 0, 0, 0], ["Sc", "2g", 0, 0, 0.21], ["Sc", "2g", 0, 0, 0.4223], ["Mg", "2h", 0.5, 0.5, 0.1049], ["Mg", "2h", 0.5, 0.5, 0.3141], ["Rh", "1d", 0.5, 0.5, 0.5]], "relaxed_in": "r²SCAN", "starting_structure": "a calculated one from the Alexandria database"}, "ground_state": {"method": "r²SCAN", "program": "dft", "energy_above_hull_meV_per_atom": 17, "magnetic_order": "ferrimagnetic", "kind_of_order_is_decided_in_this_method": false}, "notes_on_the_results": {"notes": ["The anisotropy is not settled, since the spins' response to spin–orbit coupling could not be solved.", "The remaining notes are on the crystal's structure and ground state.", "The magnetic order is undecided, since the lowest states are too close to rank with confidence. DFT often gives a metal weak moments that the real one lacks, so this one's may not be real."]}, "run_times": {"this_calculation": ["r²SCAN single point with force-theorem magnetic anisotropy, stopped by an error (10 atoms, 196 k-points, spin-polarised): 33 s on 16 vCPUs (AMD EPYC)."]}}